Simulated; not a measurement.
{"formula": "GdAgSi", "space_group": "P-62m", "property": "surface energy and work function", "of": {"face": "(1 0 -1 0)", "terminations": ["half a plane of Ag, with Si at 0.52 Å beneath it as cut", "half a plane of Ag, with GdAgSi at 1.53 Å beneath it as cut"]}, "method": {"name": "r²SCAN on a slab", "program": "dft", "known_error": "In our r²SCAN tests on four faces of Fe and Ni, work functions were 0.25 to 1.0 eV too low, and Fe's mean surface energy matched measurement; other magnets' are untested."}, "notes": ["The slab was started in the crystal's magnetic order, and no other was tried at the face.", "The surface stress is rough: in our test on one face of a metal, it went from 0.8 to 1.9 N/m with the mesh and the thickness.", "The moments are sizes, for each element's outermost atoms, however deep those lie. Each is within a sphere whose radius is about 0.4 of its atom's shortest bond, so a change in that bond at the face changes the value by that alone.", "The cut leaves half of one plane on each side, and a face that ends in a whole plane can have very different values.", "The cut breaks 16.7 Gd–Ag (3.17 to 3.33 Å), 10.0 Ag–Si (2.71 to 2.75 Å), 10.0 Gd–Si (2.96 to 3.00 Å), 6.7 Gd–Gd (3.69 Å) and 3.3 Ag–Ag (3.05 Å) bonds per nm², for the two new faces together.", "The slab's two sides differ, so its energy and stress are their means, and any pair of numbers is in the order of the terminations.", "The slab is bare and stoichiometric. A learned potential (PET-OMat, with Tb for Gd) chose its cut and starting positions, from which r²SCAN relaxed it, with its middle held. A reconstruction may have been missed, and no other thickness was tried.", "The remaining notes are on the crystal's structure and ground state.", "r²SCAN can choose the wrong magnetic order in a metal."], "caution": "The crystal's structure or ground state is in some doubt; see the notes after the results.", "structure": {"cell": {"a": 7.087, "c": 4.226}, "sites": [["Gd", "3f", 0.4173, 0, 0], ["Ag", "3g", 0.7512, 0, 0.5], ["Si", "1a", 0, 0, 0], ["Si", "2d", "1/3", "2/3", 0.5]], "relaxed_in": "r²SCAN", "starting_structure": "a calculated one from the Materials Project", "slab": {"atoms": 36, "thickness_A": 12.3, "surface_cell": {"a": 7.09, "b": 8.45, "gamma": 90.0}}}, "values": {"mean_surface_energy_J_per_m2": 1.44, "work_function_eV": [3.98, 3.67], "mean_tensile_surface_stress_averaged_over_directions_N_per_m": 0.7, "outer_atoms_move_out_from_slab_middle_A": [{"Ag": -0.25}, {"Ag": -0.29}], "moment_within_spheres_of_topmost_atoms_μB": [{"Gd": 7.07}, {"Gd": 7.19}], "their_moment_within_spheres_in_the_crystal_μB": [{"Gd": 7.09}, {"Gd": 7.09}]}, "ground_state": {"method": "r²SCAN", "program": "dft", "energy_above_hull_meV_per_atom": 0, "magnetic_order": "antiferromagnetic", "kind_of_order_is_decided_in_this_method": false}, "notes_on_the_results": {"notes": ["Another cut of this face gives 1.44 J/m², as the mean of its two sides.", "Another cut of this face gives 1.45 J/m².", "The remaining notes are on the crystal's structure and ground state.", "Learned potentials relaxed some other structures of this formula and put them higher, and DFT didn't calculate them, so one may still be lower.", "The magnetic order is undecided, since the lowest states are too close to rank with confidence."]}, "run_times": {"this_property": ["The learned potential PET-OMat, first guess at the structure, which DFT may not use (18 atoms): 9 s on 4 vCPUs (Intel Xeon).", "The learned potential PET-OMat, screening and relaxations of candidate slabs, 3 runs (at most 96 atoms): from 40 s (1 face) to 1.7 min (9 faces) on 16 vCPUs, summing to 3.1 min.", "r²SCAN relaxation in a fixed cell, 5 runs (spin-polarised, cell with vacuum, 5 steps): from 79 s (18 atoms, 54 k-points) to 5.1 min (72 atoms, 12 k-points) on 16 vCPUs (AMD EPYC), summing to 19 min.", "r²SCAN single point, 9 runs (spin-polarised): from 72 s (18 atoms, 104 k-points, cell with vacuum) to 13 min (54 atoms, 40 k-points, cell with vacuum) on 16 vCPUs (AMD EPYC), summing to 39 min.", "Together these used 16 vCPU-hours.", "These runs were for 5 cuts of its faces together."]}}